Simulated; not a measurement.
{"material": "amorphous Sr₀.₇Ge₀.₃O₁.₃ on Si", "family": "amorphous insulators on silicon, germanium and other cubic channels", "design": {"channel": "Si", "host": "Sr", "guest": "Ge", "share": 0.3, "nitrogen": 0}, "what": "one periodic stack of amorphous Sr₀.₇Ge₀.₃O₁.₃ and Si(001), with two interfaces", "formula": "Sr35Ge15O81Si88", "method": "A stack is periodic, with two abrupt interfaces on Si(001), and has no native oxide, interlayer, hydrogen or fixed charge. The insulator has just enough extra anions to take the electrons of the faces' cut bonds. The insulator was melted and quenched between the faces by the learned potential PET-MAD, with every mass set to 25 u, under restraints that keep the channel whole, its back bonds free of anions, the anions apart and the film unpolarised. Then r²SCAN relaxed it for up to about eight steps at one k-point, with the channel's inner planes held, and lined up the two sides by the potentials at their atoms. The insulator's edges are medians over 6 cells of the glass alone, which PET-MAD quenched and r²SCAN relaxed. They are from PBE0 with 1/ε∞ of exact exchange, in one snapshot of PET-MAD's zero-point and 300 K vibrations. The channel's edges are HSE06's at r²SCAN's lattice, with the valence edge raised as spin–orbit coupling raises r²SCAN's. The code is our DFT code, but for the channel's lattice and spin–orbit shift and the glass's ε∞, which are VASP's.", "check_against_measurements": {"summary": "This method failed its check, against internal photoemission from one group on 12 channels and photoemission from seven groups on silicon. Between channels, a change in the insulator's conduction edge over the channel's valence edge was 0.68 eV off (root mean square), where 0.5 was allowed and predicting no change gives 0.70. A change of insulator was 0.69 eV off for electrons, against 0.64, and 0.87 for holes, against 0.92. Without silica, both were about twice as far off as predicting no change. Against internal photoemission, the conduction edges of insulators other than silica lay 0.5 eV too low on silicon, on average, and 0.5 eV too high on germanium. Barriers for holes were 0.7 eV too high on average, and Al₂O₃'s and HfO₂'s on silicon 0.9 to 2.3 eV too high. Nine of the alloy channels weren't compared, SiGe among them. The channel's gap, which the barrier for electrons subtracts, is unchecked, as are the density, the permittivity and the bonds.", "properties": {}}, "caveats": ["The potential feels no long-range field, and it sets where the ions near the interface end up, and so the interface's dipole. Melting eight pairs again in r²SCAN moved their mean barriers by up to 0.7 eV, and the standard errors leave that out.", "A stack has a gap if r²SCAN gives it over 0.3 eV at its one k-point. The others are averaged in, and the mean is unsound if they are the majority.", "By our own rule, a cell is partly crystallised if its cations' strongest Bragg peak is over half a perfect crystal's. Glassy ones have 0.15 to 0.4 of it, and some lie between.", "The hybrid's gaps of these glasses can miss those of real films by about 2 eV either way. Silica's is 9.9 eV against a measured 8.9 (Afanas'ev and Stesmans, 2000)."], "this_stack": {"electron_barrier_ev": 0.877, "hole_barrier_ev": 3.164, "r2scan_gap_at_one_k_point_ev": 1.189}, "mean_of_all_stacks": {"electron_barrier_ev": 0.93, "hole_barrier_ev": 3.112, "percent_with_a_gap": 80.0}, "partly_crystallised": false, "strongest_bragg_peak_of_the_cations": 0.271, "mean_atom_of_the_channel_faces": {"bonds_to_insulator_anions": 2.062, "bonds_to_insulator_cations": 0.0, "bonds_along_the_face": 0.0, "share_with_under_four_bonds": 0.0}, "largest_force_left_ev_angstrom": 0.4, "quench_ps": 13.8, "structure_from_learned_potential": {"lattice_angstrom": [[10.88, 0.0, 0.0], [0.0, 10.88, 0.0], [0.0, 0.0, 34.009]], "sites_fractional": [["Si", 0.0172, 0.026, 0.3991], ["Si", 0.2268, 0.2427, 0.399], ["Si", 0.9721, 0.4852, 0.4032], ["Si", 0.2662, 0.7805, 0.4004], ["Si", 0.4817, 0.9863, 0.4068], ["Si", 0.7565, 0.2824, 0.405], ["Si", 0.5127, 0.5262, 0.3979], ["Si", 0.7294, 0.7386, 0.3979], ["Si", 0.1157, 0.3817, 0.3605], ["Si", 0.3774, 0.1291, 0.3636], ["Si", 0.1241, 0.8823, 0.3597], ["Si", 0.3693, 0.6337, 0.36], ["Si", 0.6227, 0.3807, 0.3603], ["Si", 0.8669, 0.1349, 0.363], ["Si", 0.6197, 0.8843, 0.3616], ["Si", 0.8735, 0.6269, 0.3604], ["Si", 0.9969, 0.2506, 0.3204], ["Si", 0.2541, 0.0048, 0.3206], ["Si", 0.0011, 0.751, 0.3207], ["Si", 0.2477, 0.5018, 0.3208], ["Si", 0.5004, 0.2503, 0.3213], ["Si", 0.75, 0.0038, 0.3215], ["Si", 0.5005, 0.7541, 0.3202], ["Si", 0.7504, 0.5014, 0.3197], ["Si", 0.125, 0.125, 0.2799], ["Si", 0.375, 0.375, 0.2799], ["Si", 0.125, 0.625, 0.2799], ["Si", 0.375, 0.875, 0.2799], ["Si", 0.625, 0.125, 0.2799], ["Si", 0.875, 0.375, 0.2799], ["Si", 0.625, 0.625, 0.2799], ["Si", 0.875, 0.875, 0.2799], ["Si", 0.0, 0.0, 0.2399], ["Si", 0.25, 0.25, 0.2399], ["Si", 0.0, 0.5, 0.2399], ["Si", 0.25, 0.75, 0.2399], ["Si", 0.5, 0.0, 0.2399], ["Si", 0.75, 0.25, 0.2399], ["Si", 0.5, 0.5, 0.2399], ["Si", 0.75, 0.75, 0.2399], ["Si", 0.125, 0.375, 0.1999], ["Si", 0.375, 0.125, 0.1999], ["Si", 0.125, 0.875, 0.1999], ["Si", 0.375, 0.625, 0.1999], ["Si", 0.625, 0.375, 0.1999], ["Si", 0.875, 0.125, 0.1999], ["Si", 0.625, 0.875, 0.1999], ["Si", 0.875, 0.625, 0.1999], ["Si", 0.0, 0.25, 0.16], ["Si", 0.25, 0.0, 0.16], ["Si", 0.0, 0.75, 0.16], ["Si", 0.25, 0.5, 0.16], ["Si", 0.5, 0.25, 0.16], ["Si", 0.75, 0.0, 0.16], ["Si", 0.5, 0.75, 0.16], ["Si", 0.75, 0.5, 0.16], ["Si", 0.125, 0.125, 0.12], ["Si", 0.375, 0.375, 0.12], ["Si", 0.125, 0.625, 0.12], ["Si", 0.375, 0.875, 0.12], ["Si", 0.625, 0.125, 0.12], ["Si", 0.875, 0.375, 0.12], ["Si", 0.625, 0.625, 0.12], ["Si", 0.875, 0.875, 0.12], ["Si", 0.006, 0.9939, 0.0791], ["Si", 0.2552, 0.2433, 0.0787], ["Si", 0.0057, 0.4991, 0.0802], ["Si", 0.2562, 0.7409, 0.0784], ["Si", 0.5008, 0.9967, 0.0794], ["Si", 0.7538, 0.2461, 0.0812], ["Si", 0.5025, 0.4995, 0.0788], ["Si", 0.7528, 0.7472, 0.0789], ["Si", 0.1375, 0.3787, 0.0403], ["Si", 0.3817, 0.1189, 0.0367], ["Si", 0.1299, 0.8634, 0.039], ["Si", 0.3784, 0.6144, 0.0345], ["Si", 0.63, 0.369, 0.0417], ["Si", 0.8782, 0.1209, 0.0409], ["Si", 0.6202, 0.8656, 0.039], ["Si", 0.8848, 0.6245, 0.0396], ["Si", 0.9901, 0.275, 0.0047], ["Si", 0.274, 0.9685, 0.9991], ["Si", 0.0319, 0.7165, 0.9961], ["Si", 0.2829, 0.4599, 0.9937], ["Si", 0.5156, 0.2462, 0.9979], ["Si", 0.7214, 0.017, 0.0029], ["Si", 0.4804, 0.7617, 0.9942], ["Si", 0.7732, 0.4772, 0.0043], ["O", 0.3699, 0.7695, 0.6569], ["O", 0.2874, 0.1062, 0.6802], ["O", 0.7218, 0.7755, 0.8751], ["Sr", 0.4775, 0.794, 0.5919], ["O", 0.5202, 0.6743, 0.8393], ["Sr", 0.7847, 0.2193, 0.9364], ["O", 0.0161, 0.8307, 0.8514], ["O", 0.7116, 0.31, 0.6024], ["Sr", 0.6416, 0.6219, 0.4794], ["O", 0.2812, 0.8485, 0.8478], ["Sr", 0.5593, 0.2718, 0.7469], ["O", 0.1421, 0.4023, 0.7741], ["O", 0.9155, 0.3344, 0.8874], ["O", 0.3331, 0.3663, 0.705], ["O", 0.992, 0.0487, 0.7163], ["O", 0.9616, 0.7273, 0.5866], ["O", 0.9755, 0.9815, 0.4424], ["Sr", 0.3332, 0.0879, 0.8286], ["O", 0.8982, 0.1768, 0.5147], ["Sr", 0.9904, 0.7606, 0.469], ["Sr", 0.939, 0.6176, 0.6546], ["Sr", 0.9957, 0.0034, 0.9596], ["Sr", 0.7915, 0.0851, 0.6957], ["Sr", 0.9588, 0.0444, 0.5645], ["O", 0.4284, 0.3234, 0.8786], ["O", 0.428, 0.0752, 0.8972], ["O", 0.5199, 0.8209, 0.7515], ["Sr", 0.5002, 0.8622, 0.8808], ["Ge", 0.1195, 0.7119, 0.573], ["Ge", 0.6177, 0.9334, 0.7744], ["O", 0.692, 0.2375, 0.4447], ["Sr", 0.0441, 0.1882, 0.7662], ["O", 0.3738, 0.8797, 0.4152], ["O", 0.1607, 0.1218, 0.5907], ["O", 0.5833, 0.4415, 0.5213], ["Sr", 0.4525, 0.9541, 0.6959], ["O", 0.1238, 0.6145, 0.979], ["O", 0.5396, 0.2653, 0.947], ["O", 0.1737, 0.9843, 0.5207], ["O", 0.811, 0.6187, 0.5268], ["O", 0.9376, 0.0803, 0.8979], ["Ge", 0.6737, 0.6372, 0.8507], ["O", 0.3751, 0.8653, 0.9855], ["O", 0.8976, 0.1484, 0.6317], ["O", 0.6667, 0.1929, 0.8772], ["O", 0.9764, 0.7806, 0.9559], ["O", 0.6531, 0.4559, 0.7165], ["Sr", 0.806, 0.3777, 0.5348], ["Sr", 0.0998, 0.1618, 0.4818], ["O", 0.6068, 0.9361, 0.6432], ["O", 0.4067, 0.9996, 0.5656], ["O", 0.5279, 0.2026, 0.6789], ["O", 0.0264, 0.5427, 0.4429], ["O", 0.1682, 0.6085, 0.6131], ["Sr", 0.762, 0.3538, 0.8371], ["O", 0.1477, 0.6924, 0.5242], ["O", 0.1964, 0.8343, 0.5989], ["O", 0.5271, 0.0244, 0.4501], ["Ge", 0.8123, 0.4224, 0.7176], ["O", 0.1056, 0.7713, 0.677], ["O", 0.6963, 0.6741, 0.6615], ["Sr", 0.0941, 0.028, 0.6553], ["Ge", 0.2925, 0.3799, 0.7566], ["O", 0.1369, 0.7529, 0.7826], ["Ge", 0.9941, 0.2024, 0.8691], ["O", 0.8228, 0.2887, 0.7455], ["O", 0.1429, 0.0107, 0.7992], ["O", 0.1242, 0.132, 0.4093], ["O", 0.5268, 0.7235, 0.9504], ["Ge", 0.2654, 0.0733, 0.5541], ["O", 0.7742, 0.7804, 0.4412], ["O", 0.8799, 0.3737, 0.9889], ["Sr", 0.5499, 0.1436, 0.6072], ["Sr", 0.3685, 0.709, 0.7904], ["Sr", 0.4642, 0.2834, 0.4777], ["Ge", 0.1396, 0.8661, 0.8205], ["Sr", 0.8277, 0.9601, 0.8449], ["O", 0.7704, 0.8734, 0.7729], ["O", 0.8672, 0.3819, 0.4159], ["O", 0.3477, 0.2418, 0.7779], ["O", 0.1209, 0.5611, 0.8684], ["O", 0.7686, 0.5862, 0.811], ["O", 0.2642, 0.4533, 0.9458], ["Sr", 0.0447, 0.4604, 0.9284], ["Sr", 0.266, 0.2137, 0.9347], ["O", 0.4695, 0.6871, 0.5204], ["O", 0.715, 0.5308, 0.9649], ["O", 0.6745, 0.5099, 0.882], ["O", 0.6341, 0.1352, 0.9952], ["O", 0.4823, 0.5677, 0.5921], ["Sr", 0.5823, 0.4675, 0.6454], ["Sr", 0.7553, 0.7427, 0.9445], ["O", 0.8643, 0.8766, 0.524], ["O", 0.3834, 0.4951, 0.7771], ["O", 0.3807, 0.3004, 0.6246], ["O", 0.2137, 0.7372, 0.4427], ["Ge", 0.3691, 0.2411, 0.6723], ["O", 0.2934, 0.208, 0.5266], ["Sr", 0.9826, 0.8467, 0.7346], ["O", 0.0454, 0.2324, 0.9625], ["Ge", 0.5207, 0.2052, 0.8966], ["O", 0.1548, 0.2289, 0.8695], ["O", 0.2597, 0.2976, 0.442], ["O", 0.4648, 0.4872, 0.441], ["Ge", 0.8326, 0.7509, 0.554], ["O", 0.8908, 0.5615, 0.7276], ["O", 0.8535, 0.3986, 0.6661], ["Ge", 0.2214, 0.7407, 0.6439], ["Sr", 0.1505, 0.7445, 0.9039], ["Sr", 0.769, 0.0331, 0.4704], ["O", 0.8582, 0.8731, 0.6642], ["Sr", 0.334, 0.8508, 0.4939], ["Ge", 0.4639, 0.5335, 0.5427], ["O", 0.5622, 0.9757, 0.8207], ["O", 0.7698, 0.9717, 0.9603], ["O", 0.3955, 0.3543, 0.9953], ["O", 0.6095, 0.0562, 0.741], ["Ge", 0.8628, 0.3028, 0.6224], ["Sr", 0.006, 0.5855, 0.8069], ["Sr", 0.2112, 0.3566, 0.582], ["Sr", 0.6845, 0.6621, 0.7455], ["O", 0.3269, 0.4623, 0.5289], ["Ge", 0.723, 0.8216, 0.6428], ["O", 0.7193, 0.7982, 0.5887], ["Sr", 0.2414, 0.5243, 0.4664], ["Sr", 0.2671, 0.4171, 0.8437], ["O", 0.9634, 0.3814, 0.5914], ["Sr", 0.5142, 0.4939, 0.9304], ["O", 0.6227, 0.6305, 0.4072], ["O", 0.2129, 0.0108, 0.9582], ["O", 0.9183, 0.1801, 0.8239]]}, "structure_after_r2scan": {"lattice_angstrom": [[10.88, 0.0, 0.0], [0.0, 10.88, 0.0], [0.0, 0.0, 34.009]], "sites_fractional": [["Si", 0.0203, 0.0217, 0.3974], ["Si", 0.2279, 0.2393, 0.3972], ["Si", 0.9745, 0.483, 0.402], ["Si", 0.269, 0.7793, 0.3989], ["Si", 0.4813, 0.9862, 0.4051], ["Si", 0.7605, 0.2798, 0.4046], ["Si", 0.5147, 0.5245, 0.3963], ["Si", 0.7289, 0.7385, 0.397], ["Si", 0.1171, 0.3804, 0.3598], ["Si", 0.378, 0.1279, 0.3623], ["Si", 0.1261, 0.8796, 0.3585], ["Si", 0.3704, 0.632, 0.3591], ["Si", 0.625, 0.3779, 0.3601], ["Si", 0.8679, 0.1318, 0.363], ["Si", 0.6197, 0.8838, 0.3609], ["Si", 0.8746, 0.6269, 0.3604], ["Si", 0.9967, 0.2495, 0.3202], ["Si", 0.2543, 0.0041, 0.3197], ["Si", 0.001, 0.7498, 0.3202], ["Si", 0.2479, 0.5012, 0.3202], ["Si", 0.5013, 0.2502, 0.3207], ["Si", 0.75, 0.0032, 0.321], ["Si", 0.5008, 0.7536, 0.3196], ["Si", 0.751, 0.5011, 0.3196], ["Si", 0.125, 0.125, 0.2799], ["Si", 0.375, 0.375, 0.2799], ["Si", 0.125, 0.625, 0.2799], ["Si", 0.375, 0.875, 0.2799], ["Si", 0.625, 0.125, 0.2799], ["Si", 0.875, 0.375, 0.2799], ["Si", 0.625, 0.625, 0.2799], ["Si", 0.875, 0.875, 0.2799], ["Si", 0.0, 0.0, 0.2399], ["Si", 0.25, 0.25, 0.2399], ["Si", 0.0, 0.5, 0.2399], ["Si", 0.25, 0.75, 0.2399], ["Si", 0.5, 0.0, 0.2399], ["Si", 0.75, 0.25, 0.2399], ["Si", 0.5, 0.5, 0.2399], ["Si", 0.75, 0.75, 0.2399], ["Si", 0.125, 0.375, 0.1999], ["Si", 0.375, 0.125, 0.1999], ["Si", 0.125, 0.875, 0.1999], ["Si", 0.375, 0.625, 0.1999], ["Si", 0.625, 0.375, 0.1999], ["Si", 0.875, 0.125, 0.1999], ["Si", 0.625, 0.875, 0.1999], ["Si", 0.875, 0.625, 0.1999], ["Si", 0.0, 0.25, 0.16], ["Si", 0.25, 0.0, 0.16], ["Si", 0.0, 0.75, 0.16], ["Si", 0.25, 0.5, 0.16], ["Si", 0.5, 0.25, 0.16], ["Si", 0.75, 0.0, 0.16], ["Si", 0.5, 0.75, 0.16], ["Si", 0.75, 0.5, 0.16], ["Si", 0.125, 0.125, 0.12], ["Si", 0.375, 0.375, 0.12], ["Si", 0.125, 0.625, 0.12], ["Si", 0.375, 0.875, 0.12], ["Si", 0.625, 0.125, 0.12], ["Si", 0.875, 0.375, 0.12], ["Si", 0.625, 0.625, 0.12], ["Si", 0.875, 0.875, 0.12], ["Si", 0.0025, 0.9967, 0.0795], ["Si", 0.2527, 0.2451, 0.079], ["Si", 0.0028, 0.5015, 0.0805], ["Si", 0.2534, 0.7436, 0.0787], ["Si", 0.4985, 0.9982, 0.0794], ["Si", 0.7511, 0.2477, 0.0811], ["Si", 0.5001, 0.5012, 0.079], ["Si", 0.7504, 0.7496, 0.079], ["Si", 0.1312, 0.3789, 0.0411], ["Si", 0.3766, 0.1201, 0.0371], ["Si", 0.1253, 0.8675, 0.0398], ["Si", 0.3745, 0.6172, 0.0353], ["Si", 0.6247, 0.3695, 0.0419], ["Si", 0.8728, 0.1204, 0.0407], ["Si", 0.6172, 0.8674, 0.039], ["Si", 0.88, 0.6261, 0.04], ["Si", 0.9834, 0.2746, 0.0055], ["Si", 0.2677, 0.9709, 0.9994], ["Si", 0.0264, 0.7225, 0.9977], ["Si", 0.2759, 0.4634, 0.9957], ["Si", 0.508, 0.2474, 0.9984], ["Si", 0.7155, 0.0193, 0.0023], ["Si", 0.4751, 0.7655, 0.9952], ["Si", 0.7674, 0.4788, 0.0051], ["O", 0.3799, 0.7573, 0.6529], ["O", 0.3062, 0.0846, 0.68], ["O", 0.7274, 0.7617, 0.8737], ["Sr", 0.4871, 0.7744, 0.5883], ["O", 0.4985, 0.6762, 0.8458], ["Sr", 0.7715, 0.2269, 0.937], ["O", 0.0192, 0.8365, 0.8566], ["O", 0.721, 0.2849, 0.5942], ["Sr", 0.6437, 0.612, 0.4774], ["O", 0.2832, 0.8609, 0.848], ["Sr", 0.5991, 0.229, 0.7417], ["O", 0.1803, 0.3301, 0.7776], ["O", 0.9015, 0.3472, 0.8875], ["O", 0.3696, 0.3351, 0.7087], ["O", 0.0033, 0.0237, 0.711], ["O", 0.9672, 0.698, 0.5832], ["O", 0.9827, 0.9738, 0.4409], ["Sr", 0.2987, 0.1174, 0.8305], ["O", 0.9048, 0.1573, 0.5107], ["Sr", 0.993, 0.7517, 0.4658], ["Sr", 0.9493, 0.6074, 0.6523], ["Sr", 0.9875, 0.0074, 0.9577], ["Sr", 0.8066, 0.0548, 0.6849], ["Sr", 0.9759, 0.0292, 0.5605], ["O", 0.4074, 0.3311, 0.88], ["O", 0.4126, 0.0823, 0.894], ["O", 0.5359, 0.7964, 0.7523], ["Sr", 0.5019, 0.8777, 0.8776], ["Ge", 0.1261, 0.6993, 0.571], ["Ge", 0.6484, 0.9006, 0.772], ["O", 0.7017, 0.2371, 0.446], ["Sr", 0.027, 0.175, 0.7617], ["O", 0.375, 0.8788, 0.4151], ["O", 0.1781, 0.1135, 0.5893], ["O", 0.583, 0.4299, 0.5184], ["Sr", 0.475, 0.9297, 0.6932], ["O", 0.1238, 0.6244, 0.9806], ["O", 0.5242, 0.2666, 0.9472], ["O", 0.181, 0.9815, 0.5192], ["O", 0.8218, 0.6019, 0.5204], ["O", 0.9248, 0.0927, 0.8968], ["Ge", 0.6528, 0.6315, 0.852], ["O", 0.3682, 0.8671, 0.9854], ["O", 0.9142, 0.1344, 0.6258], ["O", 0.6506, 0.1958, 0.8784], ["O", 0.9707, 0.7834, 0.9569], ["O", 0.6605, 0.4259, 0.71], ["Sr", 0.8102, 0.3574, 0.5253], ["Sr", 0.1073, 0.1548, 0.4797], ["O", 0.6222, 0.9162, 0.6377], ["O", 0.4141, 0.9784, 0.5633], ["O", 0.5472, 0.1634, 0.6748], ["O", 0.0305, 0.5368, 0.4421], ["O", 0.1811, 0.5947, 0.6098], ["Sr", 0.7389, 0.3552, 0.8384], ["O", 0.158, 0.6941, 0.5223], ["O", 0.1883, 0.8247, 0.5998], ["O", 0.5288, 0.0305, 0.4477], ["Ge", 0.82, 0.3977, 0.7067], ["O", 0.122, 0.7419, 0.678], ["O", 0.6935, 0.6546, 0.6594], ["Sr", 0.1163, 0.0146, 0.6521], ["Ge", 0.3309, 0.3496, 0.7606], ["O", 0.1314, 0.747, 0.7882], ["Ge", 0.9792, 0.2165, 0.8683], ["O", 0.8369, 0.2548, 0.7286], ["O", 0.1267, 0.0092, 0.7998], ["O", 0.1257, 0.1289, 0.4079], ["O", 0.5223, 0.7264, 0.9515], ["Ge", 0.2793, 0.0633, 0.5522], ["O", 0.7722, 0.7809, 0.4407], ["O", 0.8747, 0.3753, 0.99], ["Sr", 0.5559, 0.1256, 0.6019], ["Sr", 0.3676, 0.705, 0.7903], ["Sr", 0.473, 0.2694, 0.4728], ["Ge", 0.1393, 0.8683, 0.8232], ["Sr", 0.8276, 0.9641, 0.8458], ["O", 0.7965, 0.8296, 0.7712], ["O", 0.8693, 0.3811, 0.4155], ["O", 0.4196, 0.232, 0.7825], ["O", 0.1056, 0.5748, 0.8742], ["O", 0.7378, 0.5744, 0.8108], ["O", 0.2549, 0.458, 0.9477], ["Sr", 0.0319, 0.4672, 0.9327], ["Sr", 0.2546, 0.221, 0.9365], ["O", 0.4727, 0.6759, 0.5187], ["O", 0.7106, 0.5295, 0.9648], ["O", 0.6557, 0.5048, 0.8834], ["O", 0.6269, 0.1366, 0.9937], ["O", 0.4785, 0.5486, 0.5892], ["Sr", 0.5919, 0.4476, 0.6389], ["Sr", 0.7496, 0.7427, 0.9452], ["O", 0.8735, 0.861, 0.5236], ["O", 0.3743, 0.4934, 0.7784], ["O", 0.3968, 0.2866, 0.626], ["O", 0.2157, 0.7317, 0.4408], ["Ge", 0.3917, 0.2175, 0.6726], ["O", 0.3195, 0.1975, 0.5266], ["Sr", 0.9978, 0.8253, 0.7331], ["O", 0.0371, 0.2344, 0.9627], ["Ge", 0.5035, 0.2134, 0.8962], ["O", 0.1397, 0.2407, 0.8705], ["O", 0.2631, 0.2902, 0.4407], ["O", 0.4686, 0.4822, 0.4394], ["Ge", 0.8418, 0.7285, 0.5501], ["O", 0.8946, 0.5336, 0.7207], ["O", 0.8579, 0.3905, 0.6546], ["Ge", 0.2308, 0.7242, 0.6419], ["Sr", 0.1609, 0.7525, 0.9109], ["Sr", 0.7748, 0.0218, 0.4665], ["O", 0.8707, 0.8398, 0.6577], ["Sr", 0.3338, 0.8391, 0.4925], ["Ge", 0.4628, 0.5205, 0.5391], ["O", 0.6111, 0.9563, 0.8185], ["O", 0.7633, 0.9737, 0.9594], ["O", 0.3876, 0.3566, 0.9966], ["O", 0.6469, 0.0146, 0.7355], ["Ge", 0.8735, 0.2851, 0.6131], ["Sr", 0.9629, 0.6366, 0.8253], ["Sr", 0.2266, 0.346, 0.5806], ["Sr", 0.6886, 0.6301, 0.7404], ["O", 0.3223, 0.4565, 0.526], ["Ge", 0.7307, 0.7951, 0.6377], ["O", 0.7235, 0.761, 0.5848], ["Sr", 0.2466, 0.5155, 0.4621], ["Sr", 0.2474, 0.4339, 0.8442], ["O", 0.975, 0.3579, 0.5814], ["Sr", 0.5007, 0.499, 0.9332], ["O", 0.6229, 0.6299, 0.4062], ["O", 0.2061, 0.0132, 0.9583], ["O", 0.9064, 0.1934, 0.8224]]}, "definitions": "The barrier for holes is the channel's valence edge less the insulator's, and that for electrons is the insulator's conduction edge less the channel's. By our own rule, the glass's valence edge passes over one filled level for every 20 anions, which in oxides usually puts it 0.2 to 0.7 eV under the highest, and with nitrogen can put it further. Its conduction edge passes over up to as many empty levels that are spread over fewer than ten atoms.", "run_times": ["r²SCAN and HSE06 on the channel's crystal in our DFT code (8 atoms): 26 s on 16 vCPUs (Intel Xeon).", "melt, quench and vibrations of the glass with PET-MAD, 6 runs (106 atoms): 2,012 to 3,571 s each on 4 vCPUs (AMD EPYC).", "r²SCAN relaxation of the glass in our DFT code, 6 runs (106 atoms): 217 to 893 s each on 16 vCPUs (AMD EPYC, Intel Xeon).", "levels of the glass in our DFT code, once with HSE06 and twice with dielectric-dependent PBE0, 6 runs (106 atoms): 427 to 616 s each on 16 vCPUs (AMD EPYC, Intel Xeon).", "melt and quench of the insulator on the channel with PET-MAD, 10 runs (219 atoms): 464 to 1,565 s each on 16 vCPUs (AMD EPYC, Intel Xeon).", "r²SCAN relaxation of the stack in our DFT code, 10 runs (219 atoms): 166 to 361 s each on 16 vCPUs (AMD EPYC, Intel Xeon)."]}